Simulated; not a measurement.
{"formula": "Na3YCl6", "space_group": "P2_1/c", "property": "phonon spectrum", "method": {"name": "harmonic phonons by finite displacements in r²SCAN+rVV10", "program": "The DFT code for the forces and phonopy 4.13 for the interpolation, with our own scripts for the force constants and sums", "known_error": "In our tests of r²SCAN on insulators without moments, the highest optical frequency at Γ, without any longitudinal shift, was typically 1.3% from the measured one (91 crystals) and the entropy at 298 K 1.2% (62), with nine in ten within about 6 and 4%, but one soft polar mode was 30% too low."}, "notes": ["The force constants are from frozen waves at 8 distinct wavevectors, on a superlattice that is at least 13 Å across.", "The LO–TO splitting is from Born charges and ε∞ found by perturbation theory with r²SCAN.", "The optical frequencies at Γ are without the shift of the longitudinal modes.", "The sums over the modes are given whether or not the crystal survives to each temperature, and leave out anharmonicity and thermal expansion.", "An instability between the calculated wavevectors could be missed, as could a weak one to a uniform strain.", "The Debye temperature is that of a Debye spectrum with the same mean frequency, and can lie far from the usual one, which rests on the sound waves.", "The dispersion's lines are in the reciprocal axes of the conventional cell, and run from Γ up to the wave that doubles the primitive cell. A point with * is interpolated, which is least sure for the lowest branches, and can make a real mode imaginary. At ζ = 0 the longitudinal modes have their shift for that direction.", "Wavevectors q are in the reciprocal axes of the conventional cell.", "The remaining notes are on the crystal's structure and ground state.", "The gap of a halide in r²SCAN+rVV10 is typically 25 to 35% too narrow, by our tests."], "values": {"has_imaginary_modes": false, "highest_frequency_cm-1": 318, "optical_frequencies_at_gamma_cm-1": [18, 34, 52, 58, 67, 68, 70, 72, 76, 84, 87, 87, 90, 92, 96, 96, 102, 103, 108, 110, 112, 113, 116, 124, 127, 129, 132, 138, 141, 148, 152, 154, 156, 156, 159, 163, 165, 180, 185, 186, 188, 205, 206, 217, 218, 222, 227, 230, 241, 246, 256, 260, 263, 274, 274, 278, 280], "highest_longitudinal_frequency_at_gamma_cm-1": 318, "frequencies_at_zone_boundary_cm-1": {"q = (1/2, 1/2, 1/2)": [26, 26, 43, 43, 52, 52, 62, 62, 70, 70, 77, 77, 80, 80, 85, 85, 91, 91, 97, 97, 100, 100, 103, 103, 108, 108, 126, 126, 140, 140, 146, 146, 147, 147, 155, 155, 166, 166, 166, 166, 183, 183, 185, 185, 209, 209, 221, 221, 225, 225, 249, 249, 255, 255, 264, 264, 275, 275, 283, 283], "q = (0, 1/2, 0)": [27, 27, 44, 44, 53, 53, 58, 58, 72, 72, 74, 74, 78, 78, 86, 86, 96, 96, 98, 98, 108, 108, 120, 120, 124, 124, 131, 131, 132, 132, 138, 138, 142, 142, 157, 157, 161, 161, 164, 164, 180, 180, 190, 190, 199, 199, 204, 204, 223, 223, 245, 245, 254, 254, 262, 262, 282, 282, 302, 302], "q = (1/2, 0, 0)": [29, 40, 44, 47, 48, 48, 58, 59, 60, 69, 73, 75, 75, 79, 84, 90, 96, 98, 101, 106, 111, 112, 117, 118, 121, 123, 127, 127, 127, 132, 139, 143, 147, 150, 153, 154, 159, 159, 160, 176, 184, 186, 187, 190, 191, 192, 207, 210, 226, 228, 240, 243, 247, 252, 253, 262, 285, 287, 295, 302], "q = (0, 0, 1/2)": [29, 29, 32, 32, 49, 49, 55, 55, 68, 68, 78, 78, 83, 83, 89, 89, 97, 97, 100, 100, 110, 110, 112, 112, 123, 123, 125, 125, 128, 128, 142, 142, 150, 150, 154, 154, 158, 158, 165, 165, 183, 183, 188, 188, 210, 210, 219, 219, 225, 225, 231, 231, 259, 259, 269, 269, 275, 275, 290, 290], "q = (1/2, 0, 1/2)": [34, 34, 41, 41, 51, 51, 56, 56, 65, 65, 73, 73, 75, 75, 85, 85, 98, 98, 100, 100, 109, 109, 119, 119, 123, 123, 129, 129, 136, 136, 141, 141, 143, 143, 156, 156, 157, 157, 166, 166, 184, 184, 192, 192, 198, 198, 203, 203, 225, 225, 241, 241, 255, 255, 258, 258, 284, 284, 299, 299], "q = (0, 1/2, 1/2)": [38, 38, 42, 42, 49, 49, 63, 63, 66, 66, 74, 74, 80, 80, 93, 93, 97, 97, 99, 99, 112, 112, 122, 122, 125, 125, 126, 126, 134, 134, 142, 142, 144, 144, 149, 149, 157, 157, 164, 164, 183, 183, 186, 186, 193, 193, 210, 210, 224, 224, 246, 246, 247, 247, 261, 261, 286, 286, 302, 302], "q = (1/2, 1/2, 0)": [41, 41, 52, 52, 55, 55, 62, 62, 65, 65, 72, 72, 75, 75, 79, 79, 92, 92, 96, 96, 99, 99, 108, 108, 111, 111, 132, 132, 141, 141, 146, 146, 150, 150, 154, 154, 159, 159, 165, 165, 181, 181, 185, 185, 208, 208, 222, 222, 224, 224, 238, 238, 264, 264, 267, 267, 275, 275, 282, 282]}, "dispersion_cm-1": {"(ζ, 0, 0)": {"ζ = 0": [0, 0, 0, 26, 34, 52, 58, 67, 68, 70, 72, 76, 84, 87, 87, 90, 96, 96, 100, 102, 104, 108, 110, 113, 113, 116, 124, 129, 131, 137, 141, 141, 148, 152, 155, 156, 156, 159, 163, 169, 180, 186, 188, 203, 206, 207, 217, 220, 222, 227, 230, 241, 247, 256, 263, 267, 274, 274, 280, 316], "ζ = 1/4*": [26, 31, 32, 40, 48, 54, 56, 57, 66, 68, 71, 72, 80, 85, 88, 89, 92, 94, 96, 100, 108, 113, 113, 117, 120, 120, 123, 127, 137, 139, 142, 142, 147, 150, 154, 155, 156, 157, 158, 171, 182, 184, 188, 198, 198, 201, 212, 214, 222, 231, 234, 240, 247, 257, 260, 265, 279, 280, 285, 310], "ζ = 1/2": [29, 40, 44, 47, 48, 48, 58, 59, 60, 69, 73, 75, 75, 79, 84, 90, 96, 98, 101, 106, 111, 112, 117, 118, 121, 123, 127, 127, 127, 132, 139, 143, 147, 150, 153, 154, 159, 159, 160, 176, 184, 186, 187, 190, 191, 192, 207, 210, 226, 228, 240, 243, 247, 252, 253, 262, 285, 287, 295, 302]}, "(0, ζ, 0)": {"ζ = 0": [0, 0, 0, 18, 35, 52, 58, 68, 69, 70, 72, 80, 84, 87, 87, 91, 92, 96, 97, 102, 103, 108, 110, 112, 113, 116, 124, 127, 129, 132, 137, 141, 148, 153, 154, 156, 159, 163, 165, 165, 180, 185, 188, 200, 205, 207, 217, 218, 223, 227, 230, 241, 246, 260, 263, 274, 274, 278, 279, 318], "ζ = 1/4*": [21, 27, 38, 41, 44, 50, 54, 63, 63, 69, 74, 76, 79, 82, 88, 90, 91, 95, 98, 103, 104, 113, 115, 115, 119, 121, 124, 125, 130, 132, 140, 144, 146, 150, 153, 156, 159, 161, 165, 166, 179, 183, 189, 196, 199, 202, 210, 213, 220, 230, 236, 239, 250, 260, 261, 273, 278, 279, 286, 313], "ζ = 1/2": [27, 27, 44, 44, 53, 53, 58, 58, 72, 72, 74, 74, 78, 78, 86, 86, 96, 96, 98, 98, 108, 108, 120, 120, 124, 124, 131, 131, 132, 132, 138, 138, 142, 142, 157, 157, 161, 161, 164, 164, 180, 180, 190, 190, 199, 199, 204, 204, 223, 223, 245, 245, 254, 254, 262, 262, 282, 282, 302, 302]}, "(0, 0, ζ)": {"ζ = 0": [0, 0, 0, 34, 45, 52, 58, 67, 68, 72, 74, 76, 84, 87, 88, 90, 93, 96, 96, 102, 108, 109, 110, 113, 114, 116, 124, 129, 129, 137, 141, 148, 152, 152, 155, 156, 156, 159, 163, 166, 180, 186, 188, 188, 206, 214, 217, 218, 222, 227, 230, 241, 256, 260, 263, 271, 274, 274, 280, 301], "ζ = 1/4*": [16, 17, 32, 35, 41, 51, 52, 64, 66, 73, 76, 79, 85, 88, 88, 91, 92, 93, 98, 100, 103, 112, 112, 116, 117, 119, 124, 126, 129, 134, 143, 145, 150, 152, 153, 156, 157, 158, 164, 165, 180, 185, 188, 188, 207, 212, 217, 220, 221, 228, 229, 236, 257, 260, 267, 271, 275, 275, 282, 298], "ζ = 1/2": [29, 29, 32, 32, 49, 49, 55, 55, 68, 68, 78, 78, 83, 83, 89, 89, 97, 97, 100, 100, 110, 110, 112, 112, 123, 123, 125, 125, 128, 128, 142, 142, 150, 150, 154, 154, 158, 158, 165, 165, 183, 183, 188, 188, 210, 210, 219, 219, 225, 225, 231, 231, 259, 259, 269, 269, 275, 275, 290, 290]}}, "density_of_states": {"bin_width_cm-1": 20, "percent_of_modes": [0, 4, 8, 10, 10, 10, 9, 12, 5, 7, 5, 5, 5, 5, 4, 1]}, "mean_frequency_cm-1": 147, "mean_frequency_by_element_cm-1": {"Na": 139, "Y": 156, "Cl": 149}, "debye_temperature_of_the_mean_frequency_K": 281, "widest_gap_cm-1": 0, "zero_point_energy_meV_per_atom": 27.3, "vibrational_free_energy_meV_per_atom": {"50 K": 26, "100 K": 21, "200 K": -2, "298 K": -36, "600 K": -184, "1000 K": -440}, "vibrational_entropy_J_per_K_mol_atoms": {"50 K": 5.5, "100 K": 14.7, "200 K": 28.7, "298 K": 37.9, "600 K": 54.9, "1000 K": 67.5}, "isochoric_heat_capacity_J_per_K_mol_atoms": {"50 K": 9.3, "100 K": 17.2, "200 K": 22.4, "298 K": 23.7, "600 K": 24.6, "1000 K": 24.8}, "isochoric_specific_heat_at_298_K_J_per_g_K": 0.64, "mean_on_site_force_constant_N_per_m": {"Na": 30, "Y": 175, "Cl": 58}, "rms_displacement_along_one_axis_at_298_K_Å": {"Na": 0.191, "Y": 0.125, "Cl": 0.17}, "rms_displacement_along_one_axis_at_0_K_Å": {"Na": 0.082, "Y": 0.045, "Cl": 0.068}, "rms_displacement_by_axis_at_298_K_Å": {"Na": {"a": 0.184, "b": 0.155, "c": 0.222}, "Y": {"a": 0.13, "b": 0.12, "c": 0.131}, "Cl": {"a": 0.168, "b": 0.16, "c": 0.179}}}, "structure": {"cell": {"a": 6.705, "b": 7.228, "c": 11.946, "beta": 122.89}, "sites": [["Na", "2a", 0, 0, 0], ["Na", "4e", 0.2081, 0.0877, 0.7419], ["Y", "2d", 0.5, 0, 0.5], ["Cl", "4e", 0.1112, 0.1802, 0.4311], ["Cl", "4e", 0.2514, 0.6915, 0.4204], ["Cl", "4e", 0.4051, 0.063, 0.2575]], "relaxed_in": "r²SCAN+rVV10", "starting_structure": "a measured one from the Crystallography Open Database"}, "ground_state": {"method": "r²SCAN+rVV10", "program": "dft", "energy_above_hull_meV_per_atom": 5, "magnetic_order": "none"}, "notes_on_the_results": {"notes": ["The zone's boundary is listed only where a wave doubles the cell. The softest mode there has 56% of its kinetic energy on Cl, 29% on Na and 15% on Y. Na moves furthest.", "The spectrum has no gap wider than 6 cm⁻¹."]}, "run_times": {"this_property": ["r²SCAN+rVV10 single point (20 atoms, 32 k-points): 21 s on 4 vCPUs (AMD EPYC).", "r²SCAN+rVV10 single point, 145 runs: from 8 s (20 atoms, 32 k-points) to 31 s (40 atoms, 16 k-points) on 16 vCPUs (AMD EPYC), summing to 42 min.", "r²SCAN DFPT permittivity and Born charges with their ground state (20 atoms, 24 k-points, further k-points of its own for the field's response): 14 s on 16 vCPUs (AMD EPYC).", "phonopy, phonon spectrum and thermal properties from given force constants (20 atoms): 5 s on 4 vCPUs (AMD EPYC).", "phonopy, phonon density of states from given force constants (20 atoms): 3 s on 4 vCPUs (AMD EPYC).", "phonopy, phonon dispersion from given force constants (20 atoms): 2 s on 4 vCPUs (AMD EPYC).", "Together these used 11 vCPU-hours."]}}